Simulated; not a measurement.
{"step": "Zr(CH3)* + H* → Zr* + CH4*", "face": "ZrSi₂(021)", "about": "Part of a network of reactions for the thermal atomic layer deposition of ZrSi2 on itself. The slab was cut from the crystal at rev-vdW-DF2's lattice (a = 3.698, b = 14.789, c = 3.674 Å), and is 8.9 Å thick, with its lowest 56% of atoms held and Si outermost. In rev-vdW-DF2 it had the lowest surface energy, by only 2.8%, of 36 endings of 9 low-index faces that aren't polar, each in its smallest cell, at chemical potentials midway between those of the film's equilibria with its two neighbouring solids. In rev-vdW-DF2's tests of this slab with Cl, CO and an adatom, a finer k-mesh than the energies' moved an energy of adsorption by up to 0.02 eV (1.3%), a wider cell (where the site was the same) by 0.03 eV (2.3%), and more held layers by 0.10 eV (7.1%), where the percentages are of those energies' mean size. By rev-vdW-DF2's static energies this ending would take up more Si even at the film's Si-poor limit, so a lone fragment here binds to a face that would probably be partly covered.", "method": "Plane-wave PAW DFT in our DFT code. rev-vdW-DF2 made the structures and vibrations, from starts that learned potentials proposed, and r²SCAN+rVV10, optB88-vdW and RPBE are single points on those structures. optB88-vdW is close kin to rev-vdW-DF2, so their agreement shows little, and RPBE has no dispersion, so it binds large fragments too weakly. A star marks what is adsorbed. Each fragment is alone in its cell on a clean face, where a film that grows is crowded and rough. Energies are electronic, with no zero-point energy unless they say so. The slab is Zr18Si36, with its lowest 30 atoms held, in a cell of 0.92 nm² by 25 Å, with a dipole correction. Its k-mesh is 2×2 shifted for structures and 3×3 for energies, which are extrapolated from a Gaussian smearing of 0.2 eV. Each energy had a search for lower electronic states. rev-vdW-DF2's also tested for a magnet, and the other methods have spin only where it found one. Wavenumbers are with the slab held still, so by the reduced mass the stretch of a bond to one of its atoms is too low, by up to about half where that atom is much the lighter. Reactants and products are each at their lowest found, and apart, from runs that aren't among those timed here. Atoms count as bonded within 1.22 times the sum of their covalent radii plus 0.1 Å, and hollows of different stacking aren't told apart.", "search": "The learned potential PET-MAD began 18 scans and 40 guesses with the bonds half made, and refined the lowest, which it also tried at 24 other places. Another learned potential climbed from 32 copies of the lowest tops. DFT tried 1 of the lowest paths, and a lower one may exist. Moves between sites and conformers are taken to be faster than the step. One calculator jumped between all these structures, which is the likely cause of any warning on its trajectory's energy.", "known_errors": ["Against 15 barriers of small molecules on Ru, Rh, Ir and NiAl, derived from measurements (three are those of functionals that match molecular beams, one of them RPBE), the mean absolute error was 0.41 eV (46% of the mean size) in rev-vdW-DF2, 0.50 (55%) in r²SCAN+rVV10, 0.35 (39%) in optB88-vdW and 0.16 (18%) in RPBE. On average rev-vdW-DF2 put the 7 from the gas 0.56 eV (77%) too low, the 5 splittings on the surface 0.29 eV (31%) too low and the 3 recombinations 0.28 eV (22%) too high. In rev-vdW-DF2, 29 differences between them of over 0.2 eV (0.87 on average) were 58% off, and 86% had the right sign. So rev-vdW-DF2 missed our pass mark (0.2 eV and 25%, with differences under 50% off and 85% right in sign). RPBE met it. Trends between faces are barely tested. No measured case had a halogen, a precursor or a large ligand, or was on Mo or a silicide.", "In all 26 whole reactions that were checked against tabulated enthalpies (of metal halides, carbonyls and RuO₄), all four methods put the way from the gaseous precursor to the film too far uphill, by a mean 1.6 to 1.9 eV a molecule (47% to 57% of the mean size). Their spread doesn't show this error, and how it's shared among the steps is unknown.", "A random 162 steps were searched again on PET-MAD alone, about three times as hard and from another seed. In rev-vdW-DF2 its top was over 0.1 eV lower (about 14% of a typical barrier) in 24, and that much higher in 11. Only 10 of the lower ones were converged saddles that lead to the products, and those were at most 0.5 eV lower.", "As a test of the program alone, VASP made r²SCAN+rVV10 single points on the same structures for 1099 steps of smaller fragments without spin. Its barriers differed from our DFT code's by a mean 0.004 eV (0.6% of their mean size), and by at most 0.03."], "outcome": "On the lowest proposed path DFT couldn't converge this step's saddle, so the barrier is only an estimate, which may be too high or too low. The top is no stationary point: DFT relaxed it with its reacting coordinates held where PET-MAD's path was highest, and with springs on any other bond within the adsorbate that was about to part. ", "reaction_energy_eV": {"rev-vdW-DF2": 0.3, "r²SCAN+rVV10": 0.45, "optB88-vdW": 0.3, "RPBE": 0.18, "range": "0.27 eV, 88% of their mean size (0.15 eV without RPBE)", "signs": "agree"}, "in_rev-vdW-DF2": {"apart": {"Zr(CH3)*": "Zr to 4 Si and 2 Zr", "H*": "H to 1 Si and 1 Zr", "Zr*": "Zr to 4 Si and 3 Zr", "CH4*": "no bond to the slab"}, "at_the_top": {"bonds_to_the_slab_Å": {"Zr1–Si(s)": [2.58, 2.62, 2.77, 3.13], "Zr1–Zr(s)": [3.04, 3.15, 3.79]}, "own_bonds_Å": {"Zr1–C2": 2.35, "C2–H3": 1.11, "C2–H4": 1.1, "C2–H5": 1.09, "Zr1–H6": 1.95}, "bader_charge_e": 0.87, "bader_charges_e": {"Zr1": 1.25, "C2": -0.35, "H3": -0.01, "H4": 0.02, "H5": 0.06, "H6": -0.1}, "work_function_eV": {"clean": 4.95, "with_it": 4.07}, "d_band_centre_of_the_bonded_atoms_when_clean_eV": 1.3, "largest_move_of_a_slab_atom_Å": 0.19, "wavenumbers_cm-1": "1104i 65 111 134 148 177 191 349 393 679 886 1099 1343 1404 1555 2858 2972 3067", "structure_Å": "Zr1 0.00 0.00 0.71; C2 0.27 -0.99 2.83; H3 -0.74 -0.56 3.04; H4 1.08 -0.30 3.11; H5 0.37 -1.92 3.39; H6 0.28 -1.79 1.44; Si(s) 0.44 -0.18 -2.02; Zr(s) 2.73 -1.72 -1.27; Zr(s) -0.09 2.52 -1.17; Zr(s) -2.26 -0.74 -1.18; Si(s) 0.04 -2.33 -0.40; Si(s) 2.20 0.96 -0.35; Si(s) -2.50 1.77 0.06"}}, "run_times": ["a search for a fragment's poses with the learned potential PET-MAD (59 atoms): 128 s on 16 vCPUs (AMD EPYC).", "a search for a step's saddles with the learned potential PET-MAD (60 atoms): 1,772 s on 16 vCPUs (Intel Xeon).", "rev-vdW-DF2 search for a saddle and its ends in our DFT code, with the learned potential PET-MAD choosing the steps (60 atoms): 2,195 s on 16 vCPUs (Intel Xeon).", "rev-vdW-DF2 relaxation of a slab in our DFT code (54 atoms): 18 s on 16 vCPUs (AMD EPYC).", "rev-vdW-DF2 single point on a slab in our DFT code, with a search for lower electronic states, 3 runs (54 to 60 atoms): 11 to 157 s each on 16 vCPUs (AMD EPYC, Intel Xeon).", "r²SCAN+rVV10 single point on a slab in our DFT code, with a search for lower electronic states, 2 runs (54 to 60 atoms): 81 to 105 s each on 16 vCPUs (AMD EPYC, Intel Xeon).", "optB88-vdW single point on a slab in our DFT code, with a search for lower electronic states, 2 runs (54 to 60 atoms): 34 to 50 s each on 16 vCPUs (AMD EPYC, Intel Xeon).", "RPBE single point on a slab in our DFT code, with a search for lower electronic states, 2 runs (54 to 60 atoms): 16 to 56 s each on 16 vCPUs (AMD EPYC, Intel Xeon).", "searches for saddles and their ends with a learned potential, and not DFT (60 atoms): 25 s on one shared H100.", "rev-vdW-DF2 force constants of an adsorbate by finite differences in our DFT code (60 atoms): 344 s on 16 vCPUs (Intel Xeon)."]}